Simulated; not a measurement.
{"formula": "LaRuGeO", "space_group": "P4/nmm", "property": "Bader charges", "method": {"name": "r²SCAN+rVV10, with Bader's analysis of the density", "program": "our DFT code", "known_error": "In our tests on over 100 crystals, our DFT code's and VASP's mean charges of an element differed by 0.01 e in the median, and by about 0.3 e at most, in perchlorates, where our DFT code's match a calculation with all the electrons."}, "notes": ["A Bader charge is not an oxidation state: in a salt it's usually smaller, and in an alloy it also counts how the atoms share the space.", "Our own script averages the atoms' charges, and gives any maximum of the density on a bond between two like atoms of a non-metal or metalloid to those atoms.", "Electrons between the atoms, as in an electride, count as an atom's unless the density has a maximum there."], "structure": {"origin_choice": 2, "cell": {"a": 4.241, "c": 8.158}, "sites": [["La", "2c", 0.25, 0.25, 0.3602], ["Ru", "2a", 0.75, 0.25, 0], ["Ge", "2c", 0.25, 0.25, 0.8652], ["O", "2b", 0.75, 0.25, 0.5]], "relaxed_in": "r²SCAN+rVV10", "starting_structure": "a calculated one from the Alexandria database"}, "values": {"mean_charges_e": {"La": 1.99, "Ru": -0.47, "Ge": -0.15, "O": -1.36}, "mean_basin_volumes_Å3": {"La": 19.8, "Ru": 19.5, "Ge": 20.1, "O": 14.1}}, "ground_state": {"method": "r²SCAN+rVV10", "program": "our DFT code", "energy_above_hull_meV_per_atom": 59, "magnetic_order": "none"}, "run_times": {"this_property": ["Our DFT code, r²SCAN+rVV10 single point with Bader charges (8 atoms, 576 k-points): 28 s on 4 vCPUs (AMD EPYC)."]}}